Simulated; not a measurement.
{"material": "GaN with Ca on 16.7% of the cation sites and Ti on 16.7% of the cation sites, as a (0001) film at +2% biaxial strain", "series": ["GaN with 8 X on cation sites and 8 Ti on cation sites, in a cell of 48 formula units, as a film at +2% strain: the element X changes", "GaN with n Ca on cation sites and n Ti on cation sites, in a cell of 48 formula units, as a film at +2% strain: the number n changes", "GaN with 8 Ca on cation sites and 8 Ti on cation sites, in a cell of 48 formula units, as a film: the strain changes", "GaN with 8 Ca on cation sites and 8 X on cation sites, in a cell of 48 formula units, as a film at +2% strain: the element X changes"], "method": "Plane-wave PAW DFT in our DFT code, with static nuclei, in a neutral periodic cell of 48 formula units, Ga32Ca8Ti8N48. Structures were searched with the learned potential PET-MAD, which also proposed the steps, and relaxed on r²SCAN+rVV10's forces at the k-point (¼, ¼, ¼). Values in r²SCAN, PBEsol and LDA are each relaxed again in that functional, on its own lattice, and HSE06's are single points on the r²SCAN+rVV10 structures. Energies, gaps and charges are taken on four k-points that include Γ, after a search for lower electronic states, which also tries spin in the main method, and in the others if the gap is narrow. A gap is between the last filled and the first empty level there, a defect's included. The smooth cutoff is centred at 570 eV, or 510 eV in HSE06. The film is a bulk cell with no surfaces, whose plane is held at this strain from the same composition's stress-free wurtzite phase (positive is tensile). Its height is free. The cations are in one fixed quasi-random arrangement. Coordinations are Hoppe's effective ones, with their weighted bond lengths. The dopants' and vacancies' sites aren't searched again in the reversed state, so it can differ in energy. Uniform reversal is a climbing elastic band on which the columns of atoms along c are held in step. The atoms are otherwise free. A barrier is its top over the starting state. That top wasn't tested for a second unstable direction, so a lower way may lie beside it. The polarisation is half the charge that a reversal moves along c, by Berry phases. Those phases, and the images' and the reversed state's energies, are at (¼, ¼, ¼). The steepest slope is the field along c at which the band's own path would run downhill throughout. Nothing is relaxed in a field, so it only estimates the intrinsic coercive field. Real films switch by nuclei and moving walls, at lower fields. The free path holds no atoms, and its barrier depends on the cell's size. It was searched with PET-MAD, on which its way between the saddles rests. The other methods have only the saddle that is highest in the main one.", "known_errors": ["The checks against measurements give mean differences, for r²SCAN+rVV10 unless another method is named. Our marks were set beforehand. A value's is in brackets, and changes between compositions or stresses have to be within 50% of their size, with 80% going the right way.", "The polarisation, against the remanent one of AlScN, AlBN, AlYN, AlGdN, GaScN and ZnMgO films: 7% off on 15 values (mark 10%); the changes are 37% off; 6 of 6 go the right way. This met our marks.", "The steepest slope of a uniform reversal's energy against its polarisation, in stress-free cells, against alloy films' coercive fields: 4.0 times as large on 9 values (mark 50%). This missed our marks. In clamped AlScN it's 6 times. Films switch by nuclei and moving walls.", "That slope's relative changes, against those of coercive fields: the changes are 39% off; 12 of 14 go the right way. This met our marks.", "Barriers have no measured values. Other dopants weren't checked, nor the effects of vacancies.", "VASP's r²SCAN+rVV10 differs by 1% on 6 barriers (of 228 meV per formula unit on average).", "In undoped crystals, on 24 barriers (of 409 meV per formula unit on average), the differences from the RPA are 3% for r²SCAN+rVV10, 4% for r²SCAN, 8% for PBEsol, 4% for LDA and 2% for HSE06.", "The free path is searched twice, the second time harder, and the lower sound one is kept. ", "Our DFT code warns that the Berry phases' mesh is coarse, but 2×2×4 k-points changed 7 polarisations by 0.2% at most.", "Another quasi-random arrangement of the dopants changed 12 uniform barriers by 4% on average, and 19 meV per formula unit at most."], "starting_state": {"r²SCAN+rVV10": {"a_A": 3.366, "c_A": 5.148, "c_over_a": 1.53, "mean_u": 0.3914, "least_and_most_buckling_of_a_column_A": [0.18, 0.68], "volume_per_cation_site_A3": 25.25, "by_element": {"Ga": {"coordination": 3.9, "bond_A": 1.97, "bader_charge_e": 1.63}, "Ca": {"coordination": 4.1, "bond_A": 2.305, "bader_charge_e": 1.46}, "Ti": {"coordination": 3.8, "bond_A": 1.938, "bader_charge_e": 2.02}, "N": {"coordination": 3.5, "bond_A": 1.976, "bader_charge_e": -1.67}}, "mean_stress_in_the_plane_GPa": 5.5}, "gap_eV": {"r²SCAN+rVV10": 1.74, "HSE06": 2.63}}, "uniform_reversal": {"by the layered hexagonal structure": {"motion": "Each buckled layer flattens, and buckles the other way.", "barrier_meV_per_formula_unit": {"r²SCAN+rVV10": 284.6, "r²SCAN": 291.9, "PBEsol": 261.9, "LDA": 265.3, "HSE06": 300.8}, "polarisation_uC_per_cm2": {"r²SCAN+rVV10": 111.9, "r²SCAN": 111.9, "PBEsol": 111.8, "LDA": 113.4}, "steepest_slope_as_a_field_there_and_back_MV_per_cm": {"r²SCAN+rVV10": [23.3, 22.8], "r²SCAN": [23.8, 23.2], "PBEsol": [21.4, 21.0], "LDA": [22.1, 21.7]}, "reversed_state's_energy_meV_per_formula_unit": {"r²SCAN+rVV10": 2.1, "r²SCAN": 2.7, "PBEsol": 1.7, "LDA": 1.3}, "r²SCAN+rVV10": {"anions'_mean_travel_against_the_cations_A": 1.12, "effective_charge_of_an_anion_over_that_travel_e": -3.15, "images": {"charge_switched_uC_per_cm2": [0.0, 4.8, 13.2, 28.4, 51.2, 79.6, 111.0, 139.0, 165.8, 189.7, 207.5, 217.9, 223.7], "energy_meV_per_formula_unit": [0.0, 9.1, 38.0, 91.9, 172.5, 251.4, 284.4, 258.5, 190.7, 109.7, 48.0, 13.3, 2.1], "largest_force_left_eV_per_A": 0.05}}, "top": {"r²SCAN+rVV10": {"a_A": 3.366, "c_A": 4.753, "c_over_a": 1.412, "mean_u": 0.5002, "least_and_most_buckling_of_a_column_A": [-0.02, 0.01], "volume_per_cation_site_A3": 23.31, "by_element": {"Ga": {"coordination": 3.4, "bond_A": 1.922, "bader_charge_e": 1.66}, "Ca": {"coordination": 4.6, "bond_A": 2.246, "bader_charge_e": 1.42}, "Ti": {"coordination": 3.8, "bond_A": 1.938, "bader_charge_e": 2.04}, "N": {"coordination": 3.3, "bond_A": 1.945, "bader_charge_e": -1.68}}, "mean_stress_in_the_plane_GPa": -9.3}, "gap_eV": {"r²SCAN+rVV10": 1.25, "HSE06": 2.07}}}}, "lowest_free_path_found": {"search": "PET-MAD relaxed 10 paths, towards 1 reversed state. The one that was kept, by its r²SCAN+rVV10 top, began as the route by the layered hexagonal structure, taken by single columns. It has 18 high summits in PET-MAD, of which r²SCAN+rVV10 refined 1.", "barrier_meV_per_formula_unit": {"r²SCAN+rVV10": 73.4, "r²SCAN": 70.7, "PBEsol": 69.1, "LDA": 72.2, "HSE06": 70.7}, "r²SCAN+rVV10": {"barrier_eV_per_cell": 3.52, "barrier_over_the_lowest_uniform_one": 0.26, "columns_at_the_top": {"under a fifth of the way": 14, "on their way": 1, "over four fifths of the way": 9}}, "top": {"r²SCAN+rVV10": {"a_A": 3.366, "c_A": 5.177, "c_over_a": 1.538, "mean_u": 0.4731, "least_and_most_buckling_of_a_column_A": [-0.69, 0.68], "volume_per_cation_site_A3": 25.39, "by_element": {"Ga": {"coordination": 3.9, "bond_A": 1.965, "bader_charge_e": 1.63}, "Ca": {"coordination": 4.1, "bond_A": 2.304, "bader_charge_e": 1.46}, "Ti": {"coordination": 3.7, "bond_A": 1.932, "bader_charge_e": 2.03}, "N": {"coordination": 3.5, "bond_A": 1.972, "bader_charge_e": -1.67}}, "mean_stress_in_the_plane_GPa": 4.2}, "gap_eV": {"r²SCAN+rVV10": 1.71, "HSE06": 2.62}}}, "changes": {"from": "GaN with Ca on 16.7% of the cation sites and Ti on 16.7% of the cation sites, as a (0001) film at 0% biaxial strain", "the barrier to uniform reversal by the layered hexagonal structure, in meV per formula unit": {"r²SCAN+rVV10": -95.5, "r²SCAN": -90.8, "PBEsol": -92.9, "LDA": -98.7, "HSE06": -93.2, "methods_agree_on_the_sign": "yes"}, "the barrier on the lowest free path found, in meV per formula unit": {"r²SCAN+rVV10": 0.8, "r²SCAN": 0.9, "PBEsol": 2.3, "LDA": 1.0, "HSE06": 1.8, "methods_agree_on_the_sign": "too close to tell"}, "the polarisation that reverses by the layered hexagonal structure, in μC/cm²": {"r²SCAN+rVV10": -8.5, "r²SCAN": -8.2, "PBEsol": -8.6, "LDA": -9.1, "methods_agree_on_the_sign": "yes"}}, "r²SCAN+rVV10_structure_at_the_top_by_the_layered_hexagonal_structure": {"cell_A": [[10.097, 0.0, 0.0], [0.0, 11.658, 0.0], [0.0, 0.0, 9.506]], "fractional_positions": {"Ga": "0.0068 0.0139 0.9745; 0.1692 0.2545 0.9765; 0.0024 0.1605 0.2334; 0.9904 0.9999 0.4689; 0.1661 0.2528 0.4663; 0.9979 0.1709 0.7099; 0.1527 0.4209 0.7122; 0.9871 0.6724 0.2260; 0.1639 0.9166 0.2222; 0.9919 0.5001 0.4626; 0.9877 0.6657 0.7164; 0.1572 0.9122 0.7238; 0.3353 0.1604 0.2311; 0.5023 0.4095 0.2320; 0.5024 0.2513 0.4896; 0.3292 0.5031 0.9581; 0.5059 0.7321 0.9614; 0.5073 0.9124 0.2187; 0.5182 0.7462 0.4875; 0.5140 0.9108 0.7291; 0.8426 0.2494 0.9748; 0.6640 0.1710 0.2263; 0.6729 0.9994 0.4670; 0.8322 0.2469 0.4703; 0.6736 0.1661 0.7252; 0.8417 0.4120 0.7220; 0.6645 0.4884 0.9630; 0.8319 0.9252 0.2003; 0.6727 0.4973 0.4857; 0.8253 0.7582 0.4706; 0.6881 0.6655 0.7292; 0.8388 0.9260 0.7412", "Ca": "0.1729 0.4170 0.2224; 0.3352 0.9908 0.9739; 0.3377 0.9887 0.4725; 0.3231 0.1570 0.7171; 0.5019 0.4228 0.7202; 0.3332 0.6886 0.7208; 0.6584 0.0148 0.9753; 0.8274 0.7579 0.9686", "Ti": "0.9987 0.4984 0.9788; 0.1607 0.7465 0.9828; 0.1527 0.7475 0.4647; 0.4989 0.2577 0.9640; 0.3431 0.6681 0.2308; 0.3291 0.5040 0.4851; 0.8282 0.4113 0.2207; 0.6664 0.6591 0.2209", "N": "0.9993 0.9978 0.2262; 0.1666 0.2313 0.2335; 0.9971 0.1655 0.4704; 0.1587 0.4263 0.4649; 0.0057 0.0078 0.7170; 0.1445 0.2648 0.7086; 0.0074 0.1755 0.9729; 0.1665 0.4217 0.9707; 0.9765 0.5100 0.2035; 0.1616 0.7438 0.2259; 0.9863 0.6631 0.4618; 0.1382 0.8996 0.4613; 0.9935 0.5044 0.7360; 0.1357 0.7542 0.7215; 0.0120 0.6555 0.9793; 0.1417 0.9012 0.9844; 0.3338 0.9921 0.2230; 0.4966 0.2496 0.2110; 0.3369 0.1834 0.4683; 0.5032 0.4191 0.4753; 0.3347 0.9594 0.7217; 0.5157 0.2402 0.7473; 0.3334 0.1842 0.9806; 0.4905 0.4230 0.9767; 0.3602 0.5144 0.2499; 0.5071 0.7424 0.2309; 0.3340 0.6763 0.4645; 0.5275 0.9012 0.4559; 0.3089 0.5034 0.6912; 0.5361 0.7491 0.7202; 0.3319 0.6636 0.9892; 0.5117 0.8839 0.9917; 0.6691 0.0059 0.2299; 0.8391 0.2475 0.2273; 0.6654 0.1697 0.4617; 0.8348 0.4130 0.4588; 0.6713 0.0041 0.7127; 0.8336 0.2512 0.7185; 0.6711 0.2011 0.9913; 0.8334 0.4146 0.9849; 0.6669 0.4882 0.2277; 0.8251 0.7573 0.2236; 0.6740 0.6572 0.4494; 0.8336 0.9181 0.4757; 0.6951 0.5075 0.7216; 0.8367 0.7577 0.7150; 0.6550 0.6431 0.0002; 0.8497 0.9402 0.9655"}}, "run_times": ["one route's r²SCAN+rVV10 relaxations and elastic bands in our DFT code, with starts and steps from PET-MAD (96 atoms): 882 s on 8 vCPUs (AMD EPYC 9755).", "a search for paths with PET-MAD, and its r²SCAN+rVV10 saddles in our DFT code, 2 runs (96 atoms): 1,930 to 7,688 s each on 16 vCPUs (AMD EPYC 9755, Intel Xeon 6975P-C).", "r²SCAN+rVV10 single points in our DFT code, with a search for lower electronic states and Bader charges (96 atoms): 959 s on 8 vCPUs (AMD EPYC 9755).", "the phases, bands and saddle relaxed again in r²SCAN, in our DFT code, with steps from PET-MAD (96 atoms): 1,034 s on 8 vCPUs (AMD EPYC 9755).", "r²SCAN single points in our DFT code, with a search for lower electronic states (96 atoms): 380 s on 8 vCPUs (AMD EPYC 9755).", "the phases, bands and saddle relaxed again in PBEsol, in our DFT code, with steps from PET-MAD (96 atoms): 674 s on 8 vCPUs (AMD EPYC 9755).", "PBEsol single points in our DFT code, with a search for lower electronic states (96 atoms): 108 s on 8 vCPUs (AMD EPYC 9755).", "the phases, bands and saddle relaxed again in LDA, in our DFT code, with steps from PET-MAD (96 atoms): 772 s on 8 vCPUs (AMD EPYC 9755).", "LDA single points in our DFT code, with a search for lower electronic states (96 atoms): 90 s on 8 vCPUs (AMD EPYC 9755).", "HSE06 single points in our DFT code, with a search for lower electronic states (96 atoms): 74 s on one H100.", "r²SCAN+rVV10 single points in our DFT code, with a search for lower electronic states and Berry phases (96 atoms): 841 s on 8 vCPUs (AMD EPYC 9755).", "r²SCAN single points in our DFT code, with a search for lower electronic states and Berry phases (96 atoms): 882 s on 8 vCPUs (AMD EPYC 9755).", "PBEsol single points in our DFT code, with a search for lower electronic states and Berry phases (96 atoms): 206 s on 8 vCPUs (AMD EPYC 9755).", "LDA single points in our DFT code, with a search for lower electronic states and Berry phases (96 atoms): 208 s on 8 vCPUs (AMD EPYC 9755)."]}